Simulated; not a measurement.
{"formula": "BaMn(AsO4)2", "space_group": "C2/m", "property": "band gap", "method": {"name": "HSE06, without phonons or spin–orbit coupling", "program": "dft", "known_error": "In our tests on 44 magnetic insulators of 3d metals, HSE06 missed the measured gap, mostly an edge of absorption, by 0.7 eV on average, and was usually too wide."}, "notes": ["Whether the gap is direct is judged in the zone of the magnetic cell, which is twice as large as the crystal's primitive cell and folds its bands.", "Excitations within a partly filled d shell can absorb light far below this gap.", "The remaining notes are on the crystal's structure and ground state.", "r²SCAN+U can choose the wrong magnetic order, or give one to a crystal that really has none."], "values": {"band_gap_eV": 3.57, "gap_type": "indirect", "least_direct_gap_eV": 3.61, "sizes_of_the_largest_moments_within_atomic_spheres_μB": {"Mn": 2.59}}, "structure": {"cell": {"a": 8.114, "b": 5.345, "c": 7.764, "beta": 94.96}, "sites": [["Ba", "2a", 0, 0, 0], ["Mn", "2c", 0, 0, 0.5], ["As", "4i", 0.3717, 0, 0.6922], ["O", "4i", 0.2302, 0, 0.521], ["O", "4i", 0.3149, 0, 0.8927], ["O", "8j", 0.0029, 0.244, 0.3214]], "relaxed_in": "r²SCAN+U (U = 1.7 eV on Mn)", "starting_structure": "a calculated one from the Alexandria database"}, "ground_state": {"method": "r²SCAN+U", "program": "dft", "energy_above_hull_meV_per_atom": 3, "band_gap_eV": 2.31, "magnetic_order": "antiferromagnetic"}, "run_times": {"this_property": ["HSE06 single point with band energies (24 atoms, 32 k-points, bands at 5 k-points, spin-polarised): 99 s on 16 vCPUs (AMD EPYC)."]}}